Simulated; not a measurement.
{"series": "Guests in place of N at 0.0 and 4.8 Å in ε-TaN(10-11)", "what_changes": "the guest", "about": "These values are gathered from the members' own records, and the series may have further members that aren't given here. A pair of members is compared in the methods that have both. The methods disagree on it if two put it in opposite orders, each by more than any stated margin, and it's otherwise too close to tell if one is within that margin. Signs are counted likewise. A percentage is null where the mean size is within the margin. Agreement between methods doesn't show that they're right.", "quantities": [{"quantity": "the formation energy at the inner site, in eV", "methods_and_checks": ["Plane-wave PAW DFT in VASP 6.6.1, with its usual datasets at 450 eV. rev-vdW-DF2 made the structures, from the proposals of the learned potential PET-MAD. RPBE, BEEF-vdW and r²SCAN+rVV10 are single points on those, with all lengths scaled to each one's own lattice. The face is an ideal one, in a small cell with no other defect, and energies are electronic unless they say otherwise. The outer site is that element's outermost, and the inner one the deepest that was calculated on the same sublattice, each with its depth under the face's outermost atoms. B, C, N, O, P, S, the halogens, Ga, As, In and Sb are counted from their hydrides less H2, H from H2, Mn from its free atom, and the rest from their solids. Our check against measurements, mostly quoted ones, had only lone atoms in pure metals, with no halogen and only two on a lattice site. It added the interstitials' zero-point energies. For the deepest H's energy against the enthalpy of solution in the bulk, in 14 cases (H), rev-vdW-DF2 was off by a mean 0.11 eV (24% of their mean size), and by 21% in the changes between them, which met our mark. The first figure is 42% in RPBE, 52% in BEEF-vdW and 23% in r²SCAN+rVV10. For the face's state against the deepest, beside the enthalpy of segregation, in 15 cases (C, S, Si and H), rev-vdW-DF2 was off by a mean 0.29 eV (23% of their mean size), and by 56% in the changes between them, which missed our mark. The first figure is 25% in RPBE, 25% in BEEF-vdW and 30% in r²SCAN+rVV10. Those on a lattice site were off by 0.70 eV (50%) and 0.75 eV (79%), against measurements that we had marked beforehand as weak."], "members": [{"member": "H", "note": "At 0.0 Å the guest lies 1.7 Å off the site, at the side of the vacancy, whose own cost these energies include. The state at 2.4 Å isn't the lowest that was found. A structure with the guest over 2.4 Å from the site lies 0.60 eV lower, in rev-vdW-DF2 on the structures' mesh, and such structures weren't sought for themselves.", "rev-vdW-DF2": 3.0, "RPBE": 2.45, "BEEF-vdW": 2.85, "r²SCAN+rVV10": 3.1}, {"member": "B", "rev-vdW-DF2": 1.0, "RPBE": 0.55, "BEEF-vdW": 0.82, "r²SCAN+rVV10": 1.05}, {"member": "C", "note": "The state at 4.8 Å may be a magnet, as its test with spin gave no usable energy.", "rev-vdW-DF2": 1.87, "RPBE": 1.66, "BEEF-vdW": 1.71, "r²SCAN+rVV10": 1.96}, {"member": "O", "note": "The state at 2.4 Å isn't the lowest that was found. A structure with the guest over 2.4 Å from the site lies 0.10 eV lower, in rev-vdW-DF2 on the structures' mesh, and such structures weren't sought for themselves."}, {"member": "F", "note": "The state at 0.0 Å isn't the lowest that was found. A structure with the guest over 2.4 Å from the site lies 0.73 eV lower, in rev-vdW-DF2 on the structures' mesh, and such structures weren't sought for themselves. The state at 2.4 Å is 0.03 eV lower with spin in rev-vdW-DF2, with a moment of 0.8 μB. Every method's energy includes that gain, and the structure wasn't relaxed with it. The state at 2.4 Å isn't the lowest that was found. A structure with the guest over 2.4 Å from the site lies 3.29 eV lower, in rev-vdW-DF2 on the structures' mesh, and such structures weren't sought for themselves.", "rev-vdW-DF2": 3.69, "RPBE": 3.55, "BEEF-vdW": 3.56, "r²SCAN+rVV10": 3.55}, {"member": "Mg", "note": "At 0.0 Å the guest lies 1.8 Å off the site, beside or over the vacancy, rather than in it. The state at 2.4 Å isn't the lowest that was found. A structure with the guest over 2.4 Å from the site lies 6.06 eV lower, in rev-vdW-DF2 on the structures' mesh, and such structures weren't sought for themselves. The state at 4.8 Å isn't the lowest that was found. A structure with one of the film's atoms moved by over 1.5 Å lies 3.56 eV lower, in rev-vdW-DF2 on the structures' mesh, and such structures weren't sought for themselves.", "rev-vdW-DF2": 10.01, "RPBE": 9.29, "BEEF-vdW": 9.7, "r²SCAN+rVV10": 10.56}, {"member": "Al", "note": "At 0.0 Å the guest lies 2.0 Å off the site, beside or over the vacancy, rather than in it. The state at 0.0 Å isn't the lowest that was found. A structure with the guest over 2.4 Å from the site lies 0.20 eV lower, in rev-vdW-DF2 on the structures' mesh, and such structures weren't sought for themselves. The state at 2.4 Å isn't the lowest that was found. A structure with one of the film's atoms moved by over 1.5 Å lies 0.75 eV lower, in rev-vdW-DF2 on the structures' mesh, and such structures weren't sought for themselves.", "rev-vdW-DF2": 8.13, "RPBE": 7.32, "BEEF-vdW": 7.74, "r²SCAN+rVV10": 8.52}, {"member": "Si", "note": "At 0.0 Å the guest lies 1.0 Å off the site, beside or over the vacancy, rather than in it. The state at 0.0 Å isn't the lowest that was found. A structure with the guest over 2.4 Å from the site lies 0.57 eV lower, in rev-vdW-DF2 on the structures' mesh, and such structures weren't sought for themselves.", "rev-vdW-DF2": 5.76, "RPBE": 4.93, "BEEF-vdW": 5.31, "r²SCAN+rVV10": 5.92}, {"member": "P", "rev-vdW-DF2": 3.13, "RPBE": 2.83, "BEEF-vdW": 2.87, "r²SCAN+rVV10": 3.27}, {"member": "S", "rev-vdW-DF2": 2.78, "RPBE": 2.7, "BEEF-vdW": 2.7, "r²SCAN+rVV10": 2.9}, {"member": "Cl", "note": "At 0.0 Å the guest lies 1.7 Å off the site, beside or over the vacancy, rather than in it. The state at 0.0 Å isn't the lowest that was found. A structure with the guest over 2.4 Å from the site lies 0.06 eV lower, in rev-vdW-DF2 on the structures' mesh, and such structures weren't sought for themselves. The state at 0.8 Å isn't the lowest that was found. A structure with the guest over 2.4 Å from the site lies 0.25 eV lower, in rev-vdW-DF2 on the structures' mesh, and such structures weren't sought for themselves. The state at 2.4 Å isn't the lowest that was found. A structure with the guest over 2.4 Å from the site lies 5.33 eV lower, in rev-vdW-DF2 on the structures' mesh, and such structures weren't sought for themselves.", "rev-vdW-DF2": 5.69, "RPBE": 5.76, "BEEF-vdW": 5.8, "r²SCAN+rVV10": 5.89}, {"member": "Ti", "note": "At 0.0 Å the guest lies 1.5 Å off the site, beside or over the vacancy, rather than in it. At 4.8 Å the guest lies 1.0 Å off the site, beside or over the vacancy, rather than in it. The state at 0.0 Å is 0.02 eV lower with spin in rev-vdW-DF2, with a moment of 1.2 μB. Every method's energy includes that gain, and the structure wasn't relaxed with it. The state at 4.8 Å isn't the lowest that was found. A structure with one of the film's atoms moved by over 1.5 Å lies 2.91 eV lower, in rev-vdW-DF2 on the structures' mesh, and such structures weren't sought for themselves.", "rev-vdW-DF2": 8.42, "RPBE": 7.82, "BEEF-vdW": 8.19, "r²SCAN+rVV10": 8.91}, {"member": "Ni", "rev-vdW-DF2": 5.6, "RPBE": 4.93, "BEEF-vdW": 5.37, "r²SCAN+rVV10": 5.93}, {"member": "Cu", "note": "At 0.0 Å the guest lies 1.0 Å off the site, beside or over the vacancy, rather than in it. The state at 0.0 Å isn't the lowest that was found. A structure with the guest over 2.4 Å from the site lies 0.14 eV lower, in rev-vdW-DF2 on the structures' mesh, and such structures weren't sought for themselves.", "rev-vdW-DF2": 6.69, "RPBE": 6.03, "BEEF-vdW": 6.5, "r²SCAN+rVV10": 6.99}, {"member": "Zn", "note": "At 0.0 Å the guest lies 1.2 Å off the site, beside or over the vacancy, rather than in it. The state at 0.0 Å isn't the lowest that was found. A structure with the guest over 2.4 Å from the site lies 0.16 eV lower, in rev-vdW-DF2 on the structures' mesh, and such structures weren't sought for themselves.", "rev-vdW-DF2": 7.44, "RPBE": 6.82, "BEEF-vdW": 7.28, "r²SCAN+rVV10": 7.73}, {"member": "Ga", "note": "At 0.0 Å the guest lies 1.2 Å off the site, beside or over the vacancy, rather than in it. The state at 0.0 Å isn't the lowest that was found. A structure with the guest over 2.4 Å from the site lies 0.37 eV lower, in rev-vdW-DF2 on the structures' mesh, and such structures weren't sought for themselves.", "rev-vdW-DF2": 5.67, "RPBE": 5.38, "BEEF-vdW": 5.62, "r²SCAN+rVV10": 5.82}, {"member": "Ge", "note": "At 0.0 Å the guest lies 1.1 Å off the site, beside or over the vacancy, rather than in it. The state at 0.0 Å isn't the lowest that was found. A structure with the guest over 2.4 Å from the site lies 0.52 eV lower, in rev-vdW-DF2 on the structures' mesh, and such structures weren't sought for themselves.", "rev-vdW-DF2": 6.42, "RPBE": 5.76, "BEEF-vdW": 6.19, "r²SCAN+rVV10": 6.56}, {"member": "As", "note": "At 0.0 Å the guest lies 0.9 Å off the site, beside or over the vacancy, rather than in it. The state at 0.0 Å isn't the lowest that was found. A structure with the guest over 2.4 Å from the site lies 0.38 eV lower, in rev-vdW-DF2 on the structures' mesh, and such structures weren't sought for themselves.", "rev-vdW-DF2": 4.67, "RPBE": 4.38, "BEEF-vdW": 4.47, "r²SCAN+rVV10": 4.83}, {"member": "Br", "note": "At 0.0 Å the guest lies 1.8 Å off the site, beside or over the vacancy, rather than in it. The state at 0.8 Å isn't the lowest that was found. A structure with the guest over 2.4 Å from the site lies 0.21 eV lower, in rev-vdW-DF2 on the structures' mesh, and such structures weren't sought for themselves. The state at 2.4 Å isn't the lowest that was found. A structure with the guest over 2.4 Å from the site lies 7.33 eV lower, in rev-vdW-DF2 on the structures' mesh, and such structures weren't sought for themselves.", "rev-vdW-DF2": 7.56, "RPBE": 7.55, "BEEF-vdW": 7.64, "r²SCAN+rVV10": 7.88}, {"member": "Zr", "note": "At 0.0 Å the guest lies 1.6 Å off the site, beside or over the vacancy, rather than in it. At 4.8 Å the guest lies 1.0 Å off the site, beside or over the vacancy, rather than in it. The state at 4.8 Å isn't the lowest that was found. A structure with one of the film's atoms moved by over 1.5 Å lies 5.94 eV lower, in rev-vdW-DF2 on the structures' mesh, and such structures weren't sought for themselves.", "rev-vdW-DF2": 10.63, "RPBE": 9.94, "BEEF-vdW": 10.41, "r²SCAN+rVV10": 11.24}, {"member": "Mo", "note": "At 0.0 Å the guest lies 1.2 Å off the site, beside or over the vacancy, rather than in it. At 4.8 Å the guest lies 0.9 Å off the site, beside or over the vacancy, rather than in it. The state at 4.8 Å isn't the lowest that was found. A structure with one of the film's atoms moved by over 1.5 Å lies 1.74 eV lower, in rev-vdW-DF2 on the structures' mesh, and such structures weren't sought for themselves.", "rev-vdW-DF2": 8.99, "RPBE": 8.18, "BEEF-vdW": 8.65, "r²SCAN+rVV10": 9.41}, {"member": "Ru", "note": "At 4.8 Å the guest lies 0.8 Å off the site, beside or over the vacancy, rather than in it. The state at 2.4 Å isn't the lowest that was found. A structure with one of the film's atoms moved by over 1.5 Å lies 2.20 eV lower, in rev-vdW-DF2 on the structures' mesh, and such structures weren't sought for themselves.", "rev-vdW-DF2": 6.95, "RPBE": 6.08, "BEEF-vdW": 6.56, "r²SCAN+rVV10": 7.17}, {"member": "In", "note": "At 0.0 Å the guest lies 1.9 Å off the site, beside or over the vacancy, rather than in it. The state at 0.0 Å isn't the lowest that was found. A structure with the guest over 2.4 Å from the site lies 0.22 eV lower, in rev-vdW-DF2 on the structures' mesh, and such structures weren't sought for themselves. The state at 2.4 Å isn't the lowest that was found. A structure with one of the film's atoms moved by over 1.5 Å lies 5.36 eV lower, in rev-vdW-DF2 on the structures' mesh, and such structures weren't sought for themselves. The state at 4.8 Å isn't the lowest that was found. A structure with one of the film's atoms moved by over 1.5 Å lies 1.57 eV lower, in rev-vdW-DF2 on the structures' mesh, and such structures weren't sought for themselves.", "rev-vdW-DF2": 8.65, "RPBE": 8.41, "BEEF-vdW": 8.65, "r²SCAN+rVV10": 9.15}, {"member": "Sb", "note": "At 0.0 Å the guest lies 1.3 Å off the site, beside or over the vacancy, rather than in it. The state at 0.0 Å isn't the lowest that was found. A structure with the guest over 2.4 Å from the site lies 0.61 eV lower, in rev-vdW-DF2 on the structures' mesh, and such structures weren't sought for themselves.", "rev-vdW-DF2": 8.47, "RPBE": 8.1, "BEEF-vdW": 8.26, "r²SCAN+rVV10": 8.91}, {"member": "I", "note": "At 0.0 Å the guest lies 1.9 Å off the site, beside or over the vacancy, rather than in it. The state at 0.0 Å isn't the lowest that was found. A structure with the guest over 2.4 Å from the site lies 0.22 eV lower, in rev-vdW-DF2 on the structures' mesh, and such structures weren't sought for themselves. The state at 2.4 Å isn't the lowest that was found. A structure with the guest over 2.4 Å from the site lies 10.22 eV lower, in rev-vdW-DF2 on the structures' mesh, and such structures weren't sought for themselves.", "rev-vdW-DF2": 10.54, "RPBE": 10.41, "BEEF-vdW": 10.51, "r²SCAN+rVV10": 11.13}, {"member": "Hf", "note": "At 0.0 Å the guest lies 1.6 Å off the site, beside or over the vacancy, rather than in it. At 4.8 Å the guest lies 1.0 Å off the site, beside or over the vacancy, rather than in it. The state at 4.8 Å isn't the lowest that was found. A structure with one of the film's atoms moved by over 1.5 Å lies 6.14 eV lower, in rev-vdW-DF2 on the structures' mesh, and such structures weren't sought for themselves.", "rev-vdW-DF2": 10.75, "RPBE": 10.12, "BEEF-vdW": 10.58, "r²SCAN+rVV10": 11.34}, {"member": "Ta", "note": "At 0.0 Å the guest lies 1.3 Å off the site, beside or over the vacancy, rather than in it. At 4.8 Å the guest lies 0.9 Å off the site, beside or over the vacancy, rather than in it. The state at 2.4 Å isn't the lowest that was found. A structure with one of the film's atoms moved by over 1.5 Å lies 4.61 eV lower, in rev-vdW-DF2 on the structures' mesh, and such structures weren't sought for themselves. The state at 4.8 Å isn't the lowest that was found. A structure with one of the film's atoms moved by over 1.5 Å lies 3.92 eV lower, in rev-vdW-DF2 on the structures' mesh, and such structures weren't sought for themselves.", "rev-vdW-DF2": 10.2, "RPBE": 9.42, "BEEF-vdW": 9.93, "r²SCAN+rVV10": 10.68}, {"member": "W", "note": "At 0.0 Å the guest lies 1.2 Å off the site, beside or over the vacancy, rather than in it. At 4.8 Å the guest lies 0.9 Å off the site, beside or over the vacancy, rather than in it. The state at 4.8 Å isn't the lowest that was found. A structure with one of the film's atoms moved by over 1.5 Å lies 2.19 eV lower, in rev-vdW-DF2 on the structures' mesh, and such structures weren't sought for themselves.", "rev-vdW-DF2": 9.87, "RPBE": 9.07, "BEEF-vdW": 9.59, "r²SCAN+rVV10": 10.36}, {"member": "Pt", "note": "At 0.0 Å the guest lies 0.9 Å off the site, beside or over the vacancy, rather than in it. The state at 2.4 Å isn't the lowest that was found. A structure with one of the film's atoms moved by over 1.5 Å lies 2.07 eV lower, in rev-vdW-DF2 on the structures' mesh, and such structures weren't sought for themselves.", "rev-vdW-DF2": 6.9, "RPBE": 6.02, "BEEF-vdW": 6.58, "r²SCAN+rVV10": 7.14}]}, {"quantity": "the energy at the outer site over that at the inner, in eV", "methods_and_checks": ["Plane-wave PAW DFT in VASP 6.6.1, with its usual datasets at 450 eV. rev-vdW-DF2 made the structures, from the proposals of the learned potential PET-MAD. RPBE, BEEF-vdW and r²SCAN+rVV10 are single points on those, with all lengths scaled to each one's own lattice. The face is an ideal one, in a small cell with no other defect, and energies are electronic unless they say otherwise. The outer site is that element's outermost, and the inner one the deepest that was calculated on the same sublattice, each with its depth under the face's outermost atoms. B, C, N, O, P, S, the halogens, Ga, As, In and Sb are counted from their hydrides less H2, H from H2, Mn from its free atom, and the rest from their solids. Our check against measurements, mostly quoted ones, had only lone atoms in pure metals, with no halogen and only two on a lattice site. It added the interstitials' zero-point energies. For the deepest H's energy against the enthalpy of solution in the bulk, in 14 cases (H), rev-vdW-DF2 was off by a mean 0.11 eV (24% of their mean size), and by 21% in the changes between them, which met our mark. The first figure is 42% in RPBE, 52% in BEEF-vdW and 23% in r²SCAN+rVV10. For the face's state against the deepest, beside the enthalpy of segregation, in 15 cases (C, S, Si and H), rev-vdW-DF2 was off by a mean 0.29 eV (23% of their mean size), and by 56% in the changes between them, which missed our mark. The first figure is 25% in RPBE, 25% in BEEF-vdW and 30% in r²SCAN+rVV10. Those on a lattice site were off by 0.70 eV (50%) and 0.75 eV (79%), against measurements that we had marked beforehand as weak."], "members": [{"member": "H", "note": "At 0.0 Å the guest lies 1.7 Å off the site, at the side of the vacancy, whose own cost these energies include. The state at 2.4 Å isn't the lowest that was found. A structure with the guest over 2.4 Å from the site lies 0.60 eV lower, in rev-vdW-DF2 on the structures' mesh, and such structures weren't sought for themselves.", "rev-vdW-DF2": -1.5, "RPBE": -1.25, "BEEF-vdW": -1.38, "r²SCAN+rVV10": -1.6}, {"member": "B", "rev-vdW-DF2": 0.76, "RPBE": 0.97, "BEEF-vdW": 0.94, "r²SCAN+rVV10": 0.77}, {"member": "C", "note": "The state at 4.8 Å may be a magnet, as its test with spin gave no usable energy.", "rev-vdW-DF2": 0.9, "RPBE": 0.97, "BEEF-vdW": 0.95, "r²SCAN+rVV10": 0.89}, {"member": "O", "note": "The state at 2.4 Å isn't the lowest that was found. A structure with the guest over 2.4 Å from the site lies 0.10 eV lower, in rev-vdW-DF2 on the structures' mesh, and such structures weren't sought for themselves.", "rev-vdW-DF2": -1.39, "RPBE": -1.36, "BEEF-vdW": -1.33, "r²SCAN+rVV10": -1.36}, {"member": "F", "note": "The state at 0.0 Å isn't the lowest that was found. A structure with the guest over 2.4 Å from the site lies 0.73 eV lower, in rev-vdW-DF2 on the structures' mesh, and such structures weren't sought for themselves. The state at 2.4 Å is 0.03 eV lower with spin in rev-vdW-DF2, with a moment of 0.8 μB. Every method's energy includes that gain, and the structure wasn't relaxed with it. The state at 2.4 Å isn't the lowest that was found. A structure with the guest over 2.4 Å from the site lies 3.29 eV lower, in rev-vdW-DF2 on the structures' mesh, and such structures weren't sought for themselves.", "rev-vdW-DF2": -3.03, "RPBE": -2.89, "BEEF-vdW": -2.9, "r²SCAN+rVV10": -3.02}, {"member": "Mg", "note": "At 0.0 Å the guest lies 1.8 Å off the site, beside or over the vacancy, rather than in it. The state at 2.4 Å isn't the lowest that was found. A structure with the guest over 2.4 Å from the site lies 6.06 eV lower, in rev-vdW-DF2 on the structures' mesh, and such structures weren't sought for themselves. The state at 4.8 Å isn't the lowest that was found. A structure with one of the film's atoms moved by over 1.5 Å lies 3.56 eV lower, in rev-vdW-DF2 on the structures' mesh, and such structures weren't sought for themselves.", "rev-vdW-DF2": -8.21, "RPBE": -7.67, "BEEF-vdW": -7.89, "r²SCAN+rVV10": -8.65}, {"member": "Al", "note": "At 0.0 Å the guest lies 2.0 Å off the site, beside or over the vacancy, rather than in it. The state at 0.0 Å isn't the lowest that was found. A structure with the guest over 2.4 Å from the site lies 0.20 eV lower, in rev-vdW-DF2 on the structures' mesh, and such structures weren't sought for themselves. The state at 2.4 Å isn't the lowest that was found. A structure with one of the film's atoms moved by over 1.5 Å lies 0.75 eV lower, in rev-vdW-DF2 on the structures' mesh, and such structures weren't sought for themselves.", "rev-vdW-DF2": -6.09, "RPBE": -5.51, "BEEF-vdW": -5.67, "r²SCAN+rVV10": -6.35}, {"member": "Si", "note": "At 0.0 Å the guest lies 1.0 Å off the site, beside or over the vacancy, rather than in it. The state at 0.0 Å isn't the lowest that was found. A structure with the guest over 2.4 Å from the site lies 0.57 eV lower, in rev-vdW-DF2 on the structures' mesh, and such structures weren't sought for themselves.", "rev-vdW-DF2": -3.92, "RPBE": -3.52, "BEEF-vdW": -3.6, "r²SCAN+rVV10": -4.06}, {"member": "P", "rev-vdW-DF2": -3.22, "RPBE": -2.97, "BEEF-vdW": -3.01, "r²SCAN+rVV10": -3.36}, {"member": "S", "rev-vdW-DF2": -3.82, "RPBE": -3.68, "BEEF-vdW": -3.72, "r²SCAN+rVV10": -4.0}, {"member": "Cl", "note": "At 0.0 Å the guest lies 1.7 Å off the site, beside or over the vacancy, rather than in it. The state at 0.0 Å isn't the lowest that was found. A structure with the guest over 2.4 Å from the site lies 0.06 eV lower, in rev-vdW-DF2 on the structures' mesh, and such structures weren't sought for themselves. The state at 0.8 Å isn't the lowest that was found. A structure with the guest over 2.4 Å from the site lies 0.25 eV lower, in rev-vdW-DF2 on the structures' mesh, and such structures weren't sought for themselves. The state at 2.4 Å isn't the lowest that was found. A structure with the guest over 2.4 Å from the site lies 5.33 eV lower, in rev-vdW-DF2 on the structures' mesh, and such structures weren't sought for themselves.", "rev-vdW-DF2": -5.71, "RPBE": -5.77, "BEEF-vdW": -5.82, "r²SCAN+rVV10": -5.98}, {"member": "Ti", "note": "At 0.0 Å the guest lies 1.5 Å off the site, beside or over the vacancy, rather than in it. At 4.8 Å the guest lies 1.0 Å off the site, beside or over the vacancy, rather than in it. The state at 0.0 Å is 0.02 eV lower with spin in rev-vdW-DF2, with a moment of 1.2 μB. Every method's energy includes that gain, and the structure wasn't relaxed with it. The state at 4.8 Å isn't the lowest that was found. A structure with one of the film's atoms moved by over 1.5 Å lies 2.91 eV lower, in rev-vdW-DF2 on the structures' mesh, and such structures weren't sought for themselves.", "rev-vdW-DF2": -5.74, "RPBE": -5.46, "BEEF-vdW": -5.59, "r²SCAN+rVV10": -6.09}, {"member": "Ni", "rev-vdW-DF2": -3.38, "RPBE": -3.22, "BEEF-vdW": -3.37, "r²SCAN+rVV10": -3.41}, {"member": "Cu", "note": "At 0.0 Å the guest lies 1.0 Å off the site, beside or over the vacancy, rather than in it. The state at 0.0 Å isn't the lowest that was found. A structure with the guest over 2.4 Å from the site lies 0.14 eV lower, in rev-vdW-DF2 on the structures' mesh, and such structures weren't sought for themselves.", "rev-vdW-DF2": -4.22, "RPBE": -4.07, "BEEF-vdW": -4.3, "r²SCAN+rVV10": -4.24}, {"member": "Zn", "note": "At 0.0 Å the guest lies 1.2 Å off the site, beside or over the vacancy, rather than in it. The state at 0.0 Å isn't the lowest that was found. A structure with the guest over 2.4 Å from the site lies 0.16 eV lower, in rev-vdW-DF2 on the structures' mesh, and such structures weren't sought for themselves.", "rev-vdW-DF2": -5.38, "RPBE": -5.19, "BEEF-vdW": -5.46, "r²SCAN+rVV10": -5.42}, {"member": "Ga", "note": "At 0.0 Å the guest lies 1.2 Å off the site, beside or over the vacancy, rather than in it. The state at 0.0 Å isn't the lowest that was found. A structure with the guest over 2.4 Å from the site lies 0.37 eV lower, in rev-vdW-DF2 on the structures' mesh, and such structures weren't sought for themselves.", "rev-vdW-DF2": -5.36, "RPBE": -5.13, "BEEF-vdW": -5.37, "r²SCAN+rVV10": -5.37}, {"member": "Ge", "note": "At 0.0 Å the guest lies 1.1 Å off the site, beside or over the vacancy, rather than in it. The state at 0.0 Å isn't the lowest that was found. A structure with the guest over 2.4 Å from the site lies 0.52 eV lower, in rev-vdW-DF2 on the structures' mesh, and such structures weren't sought for themselves.", "rev-vdW-DF2": -4.96, "RPBE": -4.71, "BEEF-vdW": -4.9, "r²SCAN+rVV10": -5.03}, {"member": "As", "note": "At 0.0 Å the guest lies 0.9 Å off the site, beside or over the vacancy, rather than in it. The state at 0.0 Å isn't the lowest that was found. A structure with the guest over 2.4 Å from the site lies 0.38 eV lower, in rev-vdW-DF2 on the structures' mesh, and such structures weren't sought for themselves.", "rev-vdW-DF2": -5.1, "RPBE": -4.85, "BEEF-vdW": -4.97, "r²SCAN+rVV10": -5.26}, {"member": "Br", "note": "At 0.0 Å the guest lies 1.8 Å off the site, beside or over the vacancy, rather than in it. The state at 0.8 Å isn't the lowest that was found. A structure with the guest over 2.4 Å from the site lies 0.21 eV lower, in rev-vdW-DF2 on the structures' mesh, and such structures weren't sought for themselves. The state at 2.4 Å isn't the lowest that was found. A structure with the guest over 2.4 Å from the site lies 7.33 eV lower, in rev-vdW-DF2 on the structures' mesh, and such structures weren't sought for themselves.", "rev-vdW-DF2": -7.78, "RPBE": -7.74, "BEEF-vdW": -7.86, "r²SCAN+rVV10": -8.17}, {"member": "Zr", "note": "At 0.0 Å the guest lies 1.6 Å off the site, beside or over the vacancy, rather than in it. At 4.8 Å the guest lies 1.0 Å off the site, beside or over the vacancy, rather than in it. The state at 4.8 Å isn't the lowest that was found. A structure with one of the film's atoms moved by over 1.5 Å lies 5.94 eV lower, in rev-vdW-DF2 on the structures' mesh, and such structures weren't sought for themselves.", "rev-vdW-DF2": -8.04, "RPBE": -7.69, "BEEF-vdW": -7.89, "r²SCAN+rVV10": -8.56}, {"member": "Mo", "note": "At 0.0 Å the guest lies 1.2 Å off the site, beside or over the vacancy, rather than in it. At 4.8 Å the guest lies 0.9 Å off the site, beside or over the vacancy, rather than in it. The state at 4.8 Å isn't the lowest that was found. A structure with one of the film's atoms moved by over 1.5 Å lies 1.74 eV lower, in rev-vdW-DF2 on the structures' mesh, and such structures weren't sought for themselves.", "rev-vdW-DF2": -5.09, "RPBE": -4.8, "BEEF-vdW": -4.99, "r²SCAN+rVV10": -5.4}, {"member": "Ru", "note": "At 4.8 Å the guest lies 0.8 Å off the site, beside or over the vacancy, rather than in it. The state at 2.4 Å isn't the lowest that was found. A structure with one of the film's atoms moved by over 1.5 Å lies 2.20 eV lower, in rev-vdW-DF2 on the structures' mesh, and such structures weren't sought for themselves.", "rev-vdW-DF2": -4.58, "RPBE": -4.39, "BEEF-vdW": -4.57, "r²SCAN+rVV10": -4.78}, {"member": "In", "note": "At 0.0 Å the guest lies 1.9 Å off the site, beside or over the vacancy, rather than in it. The state at 0.0 Å isn't the lowest that was found. A structure with the guest over 2.4 Å from the site lies 0.22 eV lower, in rev-vdW-DF2 on the structures' mesh, and such structures weren't sought for themselves. The state at 2.4 Å isn't the lowest that was found. A structure with one of the film's atoms moved by over 1.5 Å lies 5.36 eV lower, in rev-vdW-DF2 on the structures' mesh, and such structures weren't sought for themselves. The state at 4.8 Å isn't the lowest that was found. A structure with one of the film's atoms moved by over 1.5 Å lies 1.57 eV lower, in rev-vdW-DF2 on the structures' mesh, and such structures weren't sought for themselves.", "rev-vdW-DF2": -8.96, "RPBE": -8.66, "BEEF-vdW": -8.99, "r²SCAN+rVV10": -9.32}, {"member": "Sb", "note": "At 0.0 Å the guest lies 1.3 Å off the site, beside or over the vacancy, rather than in it. The state at 0.0 Å isn't the lowest that was found. A structure with the guest over 2.4 Å from the site lies 0.61 eV lower, in rev-vdW-DF2 on the structures' mesh, and such structures weren't sought for themselves.", "rev-vdW-DF2": -9.15, "RPBE": -8.78, "BEEF-vdW": -8.98, "r²SCAN+rVV10": -9.62}, {"member": "I", "note": "At 0.0 Å the guest lies 1.9 Å off the site, beside or over the vacancy, rather than in it. The state at 0.0 Å isn't the lowest that was found. A structure with the guest over 2.4 Å from the site lies 0.22 eV lower, in rev-vdW-DF2 on the structures' mesh, and such structures weren't sought for themselves. The state at 2.4 Å isn't the lowest that was found. A structure with the guest over 2.4 Å from the site lies 10.22 eV lower, in rev-vdW-DF2 on the structures' mesh, and such structures weren't sought for themselves.", "rev-vdW-DF2": -10.91, "RPBE": -10.71, "BEEF-vdW": -10.87, "r²SCAN+rVV10": -11.57}, {"member": "Hf", "note": "At 0.0 Å the guest lies 1.6 Å off the site, beside or over the vacancy, rather than in it. At 4.8 Å the guest lies 1.0 Å off the site, beside or over the vacancy, rather than in it. The state at 4.8 Å isn't the lowest that was found. A structure with one of the film's atoms moved by over 1.5 Å lies 6.14 eV lower, in rev-vdW-DF2 on the structures' mesh, and such structures weren't sought for themselves.", "rev-vdW-DF2": -7.83, "RPBE": -7.52, "BEEF-vdW": -7.69, "r²SCAN+rVV10": -8.22}, {"member": "Ta", "note": "At 0.0 Å the guest lies 1.3 Å off the site, beside or over the vacancy, rather than in it. At 4.8 Å the guest lies 0.9 Å off the site, beside or over the vacancy, rather than in it. The state at 2.4 Å isn't the lowest that was found. A structure with one of the film's atoms moved by over 1.5 Å lies 4.61 eV lower, in rev-vdW-DF2 on the structures' mesh, and such structures weren't sought for themselves. The state at 4.8 Å isn't the lowest that was found. A structure with one of the film's atoms moved by over 1.5 Å lies 3.92 eV lower, in rev-vdW-DF2 on the structures' mesh, and such structures weren't sought for themselves.", "rev-vdW-DF2": -6.23, "RPBE": -5.9, "BEEF-vdW": -6.08, "r²SCAN+rVV10": -6.58}, {"member": "W", "note": "At 0.0 Å the guest lies 1.2 Å off the site, beside or over the vacancy, rather than in it. At 4.8 Å the guest lies 0.9 Å off the site, beside or over the vacancy, rather than in it. The state at 4.8 Å isn't the lowest that was found. A structure with one of the film's atoms moved by over 1.5 Å lies 2.19 eV lower, in rev-vdW-DF2 on the structures' mesh, and such structures weren't sought for themselves.", "rev-vdW-DF2": -5.23, "RPBE": -4.89, "BEEF-vdW": -5.09, "r²SCAN+rVV10": -5.48}, {"member": "Pt", "note": "At 0.0 Å the guest lies 0.9 Å off the site, beside or over the vacancy, rather than in it. The state at 2.4 Å isn't the lowest that was found. A structure with one of the film's atoms moved by over 1.5 Å lies 2.07 eV lower, in rev-vdW-DF2 on the structures' mesh, and such structures weren't sought for themselves.", "rev-vdW-DF2": -5.7, "RPBE": -5.52, "BEEF-vdW": -5.72, "r²SCAN+rVV10": -5.91}], "agreement": {"margin": 0.05, "all methods": {"on_each_member's_sign": {"agree": 29, "disagree": 0}, "on_each_pair's_order": {"agree": 384, "disagree": 8, "too_close_to_tell": 14}}, "RPBE against rev-vdW-DF2": {"on_each_member's_sign": {"agree": 29, "disagree": 0}, "on_each_pair's_order": {"agree": 390, "disagree": 4, "too_close_to_tell": 12}, "mean_difference": 0.24, "mean_absolute_difference_as_percent_of_the_mean_size": 4.7, "mean_absolute_difference_in_changes_between_members_as_percent_of_their_mean_size": 5.0}, "BEEF-vdW against rev-vdW-DF2": {"on_each_member's_sign": {"agree": 29, "disagree": 0}, "on_each_pair's_order": {"agree": 391, "disagree": 2, "too_close_to_tell": 13}, "mean_difference": 0.0948, "mean_absolute_difference_as_percent_of_the_mean_size": 2.3, "mean_absolute_difference_in_changes_between_members_as_percent_of_their_mean_size": 4.6}, "r²SCAN+rVV10 against rev-vdW-DF2": {"on_each_member's_sign": {"agree": 29, "disagree": 0}, "on_each_pair's_order": {"agree": 395, "disagree": 2, "too_close_to_tell": 9}, "mean_difference": -0.217, "mean_absolute_difference_as_percent_of_the_mean_size": 4.2, "mean_absolute_difference_in_changes_between_members_as_percent_of_their_mean_size": 6.8}}}]}